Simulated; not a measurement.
{"title": "Selective deposition: binding and first reactions of aniline on Si(100)-(2×1), with one OH and one H on each dimer, and every OH on the same side of the row", "notation": "A star marks what is bound to the surface.", "series": [{"series": "Selective deposition: aniline on each surface", "what_changes": "the surface"}, {"series": "Selective deposition: each inhibitor on Si(100)-(2×1), with one OH and one H on each dimer, and every OH on the same side of the row", "what_changes": "the inhibitor"}], "method": {"slab": "The slab was cut from the bulk crystal, with 7 atomic layers and an H-capped back. The lowest 2 layers and their H are held. The best arrangements from annealing with the learned potential PET-MAD-S were at most 0.01 eV lower in DFT. For this record DFT relaxed all but the 32 held atoms of the slab's 84 (Si₅₆H₂₄O₄), in a periodic cell of 10.87 by 10.87 Å at 90° (1.18 nm²) that is 32.5 Å high.", "dft": "Plane-wave PAW DFT, with a cutoff of 540 eV (around which the plane waves fade out), a 2×2 mesh of k-points shifted from Γ by 0.5 and 0.5 of a step, Gaussian smearing of 0.01 eV and a dipole correction. Each gas is one molecule in a box, at the same cutoff. Structures were converged on r²SCAN+rVV10's own forces, to 0.03 eV/Å unless a doubt says otherwise, by our optimiser, in which a learned potential only chooses the next point. Each energy is then a single point with a search for lower electronic states, magnetic ones included. The values in HSE06-D3(BJ), optB88-vdW, rev-vdW-DF2 and ωB97M-V are such single points on r²SCAN+rVV10's structures, and not those methods' own minima or saddles.", "search_for_poses": "Poses of the whole molecule were proposed by the learned potential PET-MAD-S 1.6.0 and another learned potential, from 240 starts and by brief heating. DFT relaxed 6 of the lowest. The bound state is the lowest that stayed whole, of those and of the reactions' own starts, and a lower one may exist.", "search_for_reactions": "The sorts of reaction were chosen by rule, from the molecule's groups and the face's sites. Each was searched with the potential PET-MAD (PET-MAD-S 1.6, learned from r²SCAN without spin), with D3(BJ) added, from many docked starts at a few sites of each kind and from the lowest poses, by climbing from half-made bonds and by driving them. A second search with a learned potential proposed further paths. DFT followed the likeliest paths of the likeliest sorts, going by their tops and by how firmly their products are held. A product is its own path's, and a lower one may lie at another site. A saddle has a negative curvature in DFT, and was followed down on both sides. No barrier was searched for between the gas, the bound state and a path's own start. A lower path, or another reaction altogether, may exist.", "warnings": "The optimiser's points go through the program's interface for dynamics, which can warn of a trajectory's energy whenever the search jumps to an unrelated structure. A real change of electronic state at a given structure shows against its single point, and is then listed as a doubt.", "states": "All of these are r²SCAN+rVV10's, unless a key names another method. An atom's number is its place in the cell, and a bonded neighbour is any atom within about 1.3 times the sum of the covalent radii, which at a saddle can be a mere contact. Energies count from the surface before the step, with any arriving gas far away. An imaginary wavenumber is from DFT's curvature along a direction that the optimiser's model gave, so its size is a lower limit. Bader's charges are left out where their basins were doubtful, and on a slab with covalent bonds between like atoms, where their signs can mislead. Löwdin's are on another scale, and are too positive by the electrons that their orbitals miss, as their mean shows. A slab's gap and edges are those of the whole thin slab at its k-points, surface states and underside included, so they aren't the material's own. Those points omit Γ, so they can overstate even the slab's gap, and serve only to compare states. Where a molecule has no bound empty level, its LUMO is a state of its box. The dipole is the whole cell's, and is positive where its positive end is on top. Lists of vibrations hold the other atoms still, and so can give a smaller imaginary one. Positions are those of the molecule and the atoms that hold it, with the vacuum along +z."}, "known_errors": ["This method's transition states missed our check against measurements: r²SCAN+rVV10 put 18 of 19, mostly of small molecules on silicon and metals, lower against the gas than experiments do, and was off by 0.38 eV on average (76% of their mean size, or 3.7 decades in a rate at 250 °C), and rev-vdW-DF2 by 0.30 eV (59%). A second check judged r²SCAN+rVV10's mean errors by pass marks that we fixed beforehand. Its measurements are mostly of small molecules, and its desorptions mostly of weakly bound ones, near 200 K. The 55 free-energy barriers to desorption from metals were 22% off, mostly too high, which passes, but is no better than guessing one value for all (rev-vdW-DF2 was 30% off, mostly too low, and misses). Without Au and Ag r²SCAN+rVV10's error is 32%, which would miss. The 31 on bare oxides and graphite were 18% off, which passes (rev-vdW-DF2 was 29% off, and misses). The 20 prefactors of desorption were 1.5 decades off, mostly too high, which only just passes, but is no better than guessing one value for all. The 16 free-energy barriers to a first reaction on metals were 26% off, mostly too low, which misses (rev-vdW-DF2 was 26% off, mostly too low, and misses). The 14 free-energy barriers to a layer's decomposition on metals were 51% off, mostly too high, which misses, and is no better than guessing one value for all (rev-vdW-DF2 was 50% off, and misses). The worst was four times too high, in a perfect layer that left its fragments no free site, and 3 more layers gave no value. The 10 chances that a precursor reacts at a collision were 4.2 decades off, too high in 8, which misses, and is no better than guessing one value for all (rev-vdW-DF2 was 4.0 decades off, too high in 8, and misses). About half of those references are our estimates from the dose that saturates a face, whereas the calculation is for its best site. The 12 chances that H₂ or CH₄ reacts at a collision with a metal were 1.6 decades off, too high in 12, which passes (rev-vdW-DF2 was 1.0 decades off, too high in 10, and passes). The 43 full layers' densities were 27% off, which misses. On metals the outcome was right for 42 of 43 molecules that react on heating, and 18 of 27 that leave whole, which misses. Another 5 of its slowest cases hadn't ended. No rate was checked for a precursor of Mo, Ru or Hf, on a native oxide, or for any precursor on a layer.", "In r²SCAN+rVV10, 39 bound states moved by 0.02 eV on average (1% of the binding), and by 0.2 eV at most. The tops of 34 fastest reactions moved by 0.11 eV (11% of the barrier): four were lower by 0.1 to 0.5 eV, and three were higher, the worst by 0.8 and 1.2 eV. Once a slower reaction's top fell by 0.5 eV, which made it the fastest. Both searches share their potentials and their rules for sites, so they can miss the same path.", "Outside the rates, energies are electronic ones, extrapolated to no smearing, with no zero-point, thermal or entropy terms and no spin–orbit coupling. They hold for this slab and coverage, and the slab's size wasn't varied for this case.", "The face is one ideal slab, without steps, defects or impurities other than any that its description names, and it carries one such molecule in each cell.", "These are calculated steps on ideal slabs, and no forecast of whether or where a film grows, even where the methods agree. A rule that we built on such steps called 22 of 50 published cases of selective deposition rightly (44%), where always saying “no selectivity” gets 25."], "binding": {"value": {"quantity": "adsorption energy, which is negative where it binds. With its sign turned it's the barrier to desorption, if none lies in the way of adsorption", "eV": {"r²SCAN+rVV10": -0.77, "HSE06-D3(BJ)": -0.84, "optB88-vdW": -0.87, "rev-vdW-DF2": -0.76, "ωB97M-V": -0.78}, "agreement": "The slab's 5 methods with dispersion agree on the sign, and span 0.11 eV, or 14% of r²SCAN+rVV10's value."}, "relaxed_poses_above_the_lowest_in_r²SCAN+rVV10_eV": "0.00, 0.00, 0.01, 0.14, 0.14, 0.16. These are the relaxations' own energies, before any search for a lower magnetic state.", "held_by": "1 hydrogen bond between its N and the face's H and 1 hydrogen bond between its H and the face's O", "shortest_distances_Å": {"its N to the face's H": 1.73, "its H to the face's O": 1.99}, "states": {"the surface alone": {"bonded_neighbours_Å": {"H74": "O73 0.96", "O75": "H76 0.96, Si50 1.67"}, "loewdin_charges_e": {"H74": 0.43, "O75": -0.75, "mean of all atoms": 0.04}, "gap_eV": {"r²SCAN+rVV10": 1.54, "HSE06-D3(BJ)": 1.99}, "band_edges_from_the_vacuum_eV": {"r²SCAN+rVV10": {"highest_filled": -4.92, "lowest_empty": -3.38}, "HSE06-D3(BJ)": {"highest_filled": -5.22, "lowest_empty": -3.23}}, "dipole_e_Å": 0.22}, "the free molecule": {"bonded_neighbours_Å": {"N85": "H92 1.01, H93 1.01, C86 1.39", "H93": "N85 1.01"}, "loewdin_charges_e": {"N85": -0.55, "H93": 0.33, "mean of all atoms": 0.04}, "homo_lumo_gap_eV": {"r²SCAN+rVV10": 4.29, "HSE06-D3(BJ)": 5.05}}, "the bound molecule": {"bonded_neighbours_Å": {"H74": "O73 1.00", "O75": "H76 0.97, Si50 1.68", "N85": "H92 1.01, H93 1.02, C86 1.41", "H93": "N85 1.02"}, "loewdin_charges_e": {"H74": 0.38, "O75": -0.75, "N85": -0.53, "H93": 0.33, "mean of all atoms": 0.04}, "gap_eV": {"r²SCAN+rVV10": 1.55, "HSE06-D3(BJ)": 1.99}, "dipole_e_Å": 0.38}}, "vibrations": {"method": "r²SCAN+rVV10, harmonic, with imaginary wavenumbers written as negative", "moving_atoms": "C6H9NO", "zero_point_energy_less_the_reactants_eV": 0.07, "wavenumbers_per_cm": [3737, 3572, 3409, 3180, 3165, 3160, 3150, 3145, 2927, 1658, 1639, 1628, 1526, 1501, 1381, 1366, 1276, 1196, 1187, 1178, 1139, 1084, 1052, 1019, 997, 978, 973, 917, 907, 862, 839, 813, 756, 713, 635, 632, 539, 519, 467, 416, 405, 393, 266, 202, 159, 136, 88, 52, 49, 33, 16]}, "positions_Å": "Si50 5.97 7.68 14.94; O73 2.50 5.09 16.46; H74 2.97 5.68 17.11; O75 5.62 8.22 16.49; H76 6.20 8.93 16.78; N85 3.69 6.76 18.26; C86 2.62 7.56 18.70; C87 2.42 8.82 18.14; C88 1.33 9.59 18.53; C89 0.43 9.11 19.47; C90 0.63 7.85 20.02; C91 1.71 7.08 19.64; H92 4.08 6.17 18.99; H93 4.43 7.28 17.79; H94 3.12 9.19 17.40; H95 1.19 10.57 18.09; H96 -0.42 9.72 19.77; H97 -0.07 7.47 20.76; H98 1.86 6.09 20.07"}, "reactions": [{"sort": "scission of its N–H bond", "equation": "aniline → NHPh* + H*, by N–H scission, opening one of the face's Si–Si bonds", "reacting_bonds": {"where_the_path's_search_began": "with the molecule's H brought to a SiH bonded to three Si, and its N to a Si atom bonded to one O and three Si, across the bond between those", "bonds_to_form": ["H92–Si52", "N85–Si49"], "bonds_to_break": ["N85–H92", "Si52–Si49"]}, "outcome": "One saddle was found on the path. The product has a lower form, which a learned potential found and DFT relaxed, and the way to it wasn't calculated. The reaction energy is that form's.", "doubts": ["Some of these results are doubtful; see the notes after them."], "values": [{"quantity": "barrier, from the bound molecule to the highest saddle", "eV": {"r²SCAN+rVV10": 1.27, "HSE06-D3(BJ)": 1.23, "optB88-vdW": 1.27, "rev-vdW-DF2": 1.27, "ωB97M-V": 1.17}, "agreement": "The slab's 5 methods with dispersion span 0.10 eV, or 8% of r²SCAN+rVV10's value."}, {"quantity": "energy of the highest saddle, from the reactants apart", "eV": {"r²SCAN+rVV10": 0.51, "HSE06-D3(BJ)": 0.4, "optB88-vdW": 0.4, "rev-vdW-DF2": 0.51, "ωB97M-V": 0.4}, "agreement": "The slab's 5 methods with dispersion agree on the sign, and span 0.11 eV, or 22% of r²SCAN+rVV10's value."}, {"quantity": "reaction energy with all the products on the surface, from the reactants apart", "eV": {"r²SCAN+rVV10": -0.87, "HSE06-D3(BJ)": -0.82, "optB88-vdW": -0.94, "rev-vdW-DF2": -0.73, "ωB97M-V": -1.01}, "agreement": "The slab's 5 methods with dispersion agree on the sign, and span 0.28 eV, or 32% of r²SCAN+rVV10's value."}], "notes": ["Where two minima follow each other on the path, the saddle between them wasn't located. They can differ in conformation or in bonding."], "states": [{"state": "the path's start", "is": "a minimum", "energy_eV": -0.65, "lengths_Å": {"H92–Si52": 3.45, "N85–Si49": 3.59, "N85–H92": 1.01, "Si52–Si49": 2.42}, "bonded_neighbours_Å": {"Si49": "O73 1.65, Si48 2.35, Si41 2.38, Si52 2.42", "Si52": "H78 1.50, Si44 2.35, Si43 2.35, Si49 2.42", "N85": "H92 1.01, H93 1.02, C86 1.41", "H92": "N85 1.01"}, "loewdin_charges_e": {"Si49": 0.63, "Si52": 0.09, "N85": -0.53, "H92": 0.32, "mean of all atoms": 0.04}, "gap_eV": {"r²SCAN+rVV10": 1.54, "HSE06-D3(BJ)": 1.99}, "dipole_e_Å": 0.22}, {"state": "the saddle", "is": "a saddle", "energy_eV": 0.51, "lengths_Å": {"H92–Si52": 2.39, "N85–Si49": 1.96, "N85–H92": 1.03, "Si52–Si49": 3.34}, "angles_deg": {"N85–H92–Si52": 139, "Si49–Si52–H92": 46, "H92–N85–Si49": 101, "Si52–Si49–N85": 70}, "imaginary_wavenumber_per_cm": 119, "bonded_neighbours_Å": {"Si49": "O73 1.67, N85 1.96, Si41 2.33, Si48 2.35", "Si52": "H78 1.52, Si44 2.33, Si43 2.33", "N85": "H93 1.02, H92 1.03, C86 1.45, Si49 1.96", "H92": "N85 1.03"}, "loewdin_charges_e": {"Si49": 0.83, "Si52": -0.24, "N85": -0.45, "H92": 0.32, "mean of all atoms": 0.04}, "gap_eV": {"r²SCAN+rVV10": 1.41, "HSE06-D3(BJ)": 1.81}, "dipole_e_Å": 0.79}, {"state": "intermediate 1", "is": "a minimum", "energy_eV": 0.33, "lengths_Å": {"H92–Si52": 2.05, "N85–Si49": 1.87, "N85–H92": 1.14, "Si52–Si49": 3.93}}, {"state": "the path's end", "is": "a minimum", "energy_eV": -0.65, "lengths_Å": {"H92–Si52": 1.48, "N85–Si49": 1.74, "N85–H92": 2.62, "Si52–Si49": 4.25}, "bonded_neighbours_Å": {"Si49": "O73 1.65, N85 1.74, Si41 2.35, Si48 2.38", "Si52": "H92 1.48, H78 1.49, Si44 2.35, Si43 2.35", "N85": "H93 1.02, C86 1.40, Si49 1.74", "H92": "Si52 1.48"}, "loewdin_charges_e": {"Si49": 0.99, "Si52": 0.28, "N85": -0.61, "H92": -0.05, "mean of all atoms": 0.04}, "gap_eV": {"r²SCAN+rVV10": 1.6, "HSE06-D3(BJ)": 2.04}, "dipole_e_Å": 0.26}, {"state": "the settled product", "bonded_neighbours_Å": {"Si49": "O73 1.66, N85 1.74, Si41 2.35, Si48 2.37", "Si52": "H92 1.48, H78 1.49, Si43 2.34, Si44 2.35", "N85": "H93 1.01, C86 1.39, Si49 1.74", "H92": "Si52 1.48"}, "loewdin_charges_e": {"Si49": 0.97, "Si52": 0.26, "N85": -0.59, "H92": -0.08, "mean of all atoms": 0.04}, "gap_eV": {"r²SCAN+rVV10": 1.58, "HSE06-D3(BJ)": 2.03}, "dipole_e_Å": 0.32}], "vibrations_at_its_top": {"method": "r²SCAN+rVV10, harmonic, with imaginary wavenumbers written as negative", "moving_atoms": "C6H9NOSi2", "zero_point_energy_less_the_reactants_eV": 0.03, "wavenumbers_per_cm": [3724, 3384, 3200, 3189, 3179, 3169, 3162, 3095, 2026, 1635, 1631, 1563, 1522, 1492, 1373, 1364, 1222, 1202, 1187, 1184, 1140, 1100, 1049, 1022, 1009, 987, 929, 867, 853, 811, 781, 768, 751, 715, 630, 619, 569, 552, 480, 461, 416, 409, 370, 337, 329, 295, 251, 185, 175, 155, 122, 102, 81, 62, 46, 31, -132]}, "positions_Å": {"the saddle": "Si41 4.19 6.74 13.65; Si43 4.06 1.43 13.76; Si44 6.74 4.08 13.74; Si48 1.40 3.98 13.81; Si49 2.73 5.51 14.99; Si52 5.06 3.11 15.03; O73 1.58 6.59 15.53; H78 5.79 2.38 16.14; N85 3.45 5.30 16.80; C86 2.57 4.63 17.75; C87 2.84 3.31 18.08; C88 1.98 2.65 18.95; C89 0.87 3.30 19.47; C90 0.62 4.63 19.13; C91 1.47 5.30 18.26; H92 4.29 4.73 16.62; H93 3.73 6.24 17.11; H94 3.70 2.80 17.66; H95 2.17 1.61 19.21; H96 0.19 2.78 20.14; H97 -0.25 5.14 19.53; H98 1.27 6.32 17.96", "the settled product": "Si41 4.15 6.77 13.72; Si43 4.03 1.37 13.72; Si44 6.77 4.12 13.73; Si48 1.39 4.02 13.82; Si49 2.65 5.58 15.08; Si52 5.61 2.52 15.01; O73 1.44 6.61 15.57; H78 6.63 1.51 15.40; N85 3.48 5.07 16.52; C86 2.97 4.45 17.65; C87 3.83 3.88 18.59; C88 3.33 3.26 19.73; C89 1.96 3.20 19.96; C90 1.10 3.79 19.05; C91 1.59 4.41 17.90; H92 5.05 3.03 16.29; H93 4.49 5.12 16.51; H94 4.90 3.92 18.43; H95 4.03 2.82 20.43; H96 1.58 2.72 20.85; H97 0.03 3.79 19.23; H98 0.90 4.90 17.22"}, "notes_on_the_results": {"doubts": ["N85–H92 parted between intermediate 1 and the path's end, where no saddle was located, so the saddles given are those of other parts of the step."]}}, {"sort": "condensation of its N–H with the face's O–H group", "equation": "OH* + aniline → NHPh* + H₂O", "reacting_bonds": {"where_the_path's_search_began": "in place of an OH bonded to one Si", "bonds_to_form": ["H93–O73", "Si49–N85"], "bonds_to_break": ["N85–H93", "Si49–O73"]}, "outcome": "Two saddles were found on the path.", "values": [{"quantity": "barrier, from the bound molecule to the highest saddle", "eV": {"r²SCAN+rVV10": 1.56, "HSE06-D3(BJ)": 1.6, "optB88-vdW": 1.5, "rev-vdW-DF2": 1.48, "ωB97M-V": 1.52}, "agreement": "The slab's 5 methods with dispersion span 0.12 eV, or 8% of r²SCAN+rVV10's value."}, {"quantity": "energy of the highest saddle, from the reactants apart", "eV": {"r²SCAN+rVV10": 0.79, "HSE06-D3(BJ)": 0.76, "optB88-vdW": 0.63, "rev-vdW-DF2": 0.72, "ωB97M-V": 0.74}, "agreement": "The slab's 5 methods with dispersion agree on the sign, and span 0.16 eV, or 20% of r²SCAN+rVV10's value."}, {"quantity": "reaction energy with all the products on the surface, from the reactants apart", "eV": {"r²SCAN+rVV10": -0.31, "HSE06-D3(BJ)": -0.41, "optB88-vdW": -0.41, "rev-vdW-DF2": -0.31, "ωB97M-V": -0.36}, "agreement": "The slab's 5 methods with dispersion agree on the sign, and span 0.10 eV, or 32% of r²SCAN+rVV10's value."}, {"quantity": "reaction energy with the by-product in the gas, from the reactants apart", "eV": {"r²SCAN+rVV10": 0.31, "HSE06-D3(BJ)": 0.17, "optB88-vdW": 0.21, "rev-vdW-DF2": 0.28, "ωB97M-V": 0.22}, "agreement": "The slab's 5 methods with dispersion agree on the sign, and span 0.14 eV, or 45% of r²SCAN+rVV10's value."}, {"quantity": "desorption energy of the by-product, which includes the surface's relaxation afterwards, with no barrier searched for", "eV": {"r²SCAN+rVV10": 0.62, "HSE06-D3(BJ)": 0.59, "optB88-vdW": 0.63, "rev-vdW-DF2": 0.59, "ωB97M-V": 0.58}, "agreement": "The slab's 5 methods with dispersion agree on the sign, and span 0.05 eV, or 8% of r²SCAN+rVV10's value."}], "states": [{"state": "saddle 2", "is": "a saddle", "energy_eV": 0.79, "lengths_Å": {"H93–O73": 1.57, "Si49–N85": 1.94, "N85–H93": 1.07, "Si49–O73": 2.34}, "angles_deg": {"N85–H93–O73": 135, "Si49–O73–H93": 65, "H93–N85–Si49": 90, "O73–Si49–N85": 69}, "imaginary_wavenumber_per_cm": 232, "bonded_neighbours_Å": {"Si49": "N85 1.94, Si48 2.36, Si52 2.41, Si41 2.42", "O73": "H74 0.96", "N85": "H92 1.02, H93 1.07, C86 1.45, Si49 1.94", "H93": "N85 1.07"}, "loewdin_charges_e": {"Si49": 0.48, "O73": -0.82, "N85": -0.46, "H93": 0.35, "mean of all atoms": 0.04}, "gap_eV": {"r²SCAN+rVV10": 1.57, "HSE06-D3(BJ)": 2.02}, "dipole_e_Å": 0.45}, {"state": "the path's end", "is": "a minimum", "energy_eV": -0.31, "lengths_Å": {"H93–O73": 0.99, "Si49–N85": 1.78, "N85–H93": 1.84, "Si49–O73": 3.74}, "bonded_neighbours_Å": {"Si49": "N85 1.78, Si48 2.36, Si41 2.37, Si52 2.43", "O73": "H74 0.96, H93 0.99", "N85": "H92 1.02, C86 1.42, Si49 1.78", "H93": "O73 0.99"}, "loewdin_charges_e": {"Si49": 0.46, "O73": -0.71, "N85": -0.59, "H93": 0.39, "mean of all atoms": 0.04}, "gap_eV": {"r²SCAN+rVV10": 1.55, "HSE06-D3(BJ)": 1.99}, "dipole_e_Å": 0.36}, {"state": "the surface after the step", "is": "a minimum", "lengths_Å": {"Si49–N85": 1.76}, "bonded_neighbours_Å": {"Si49": "N85 1.76, Si48 2.35, Si41 2.38, Si52 2.42", "N85": "H92 1.01, C86 1.40, Si49 1.76"}, "loewdin_charges_e": {"Si49": 0.48, "N85": -0.6, "mean of all atoms": 0.04}, "gap_eV": {"r²SCAN+rVV10": 1.54, "HSE06-D3(BJ)": 1.98}, "band_edges_from_the_vacuum_eV": {"r²SCAN+rVV10": {"highest_filled": -4.98, "lowest_empty": -3.44}, "HSE06-D3(BJ)": {"highest_filled": -5.28, "lowest_empty": -3.3}}, "dipole_e_Å": 0.17}]}, {"sort": "coupling of its N–H with the face's Si–H, which frees H₂", "equation": "Si–H* + aniline → Si–NHPh* + H₂", "reacting_bonds": {"where_the_path's_search_began": "at a SiH bonded to three Si, with that group's own hydrogen", "bonds_to_form": ["H78–H92", "N85–Si52"], "bonds_to_break": ["Si52–H78", "N85–H92"]}, "outcome": "One saddle was found on the path. The product has a lower form, which a learned potential found and DFT relaxed, and the way to it wasn't calculated.", "values": [{"quantity": "barrier, from the bound molecule to the highest saddle", "eV": {"r²SCAN+rVV10": 1.85, "HSE06-D3(BJ)": 1.85, "optB88-vdW": 1.81, "rev-vdW-DF2": 1.78, "ωB97M-V": 1.85}, "agreement": "The slab's 5 methods with dispersion span 0.07 eV, or 4% of r²SCAN+rVV10's value."}, {"quantity": "energy of the highest saddle, from the reactants apart", "eV": {"r²SCAN+rVV10": 1.09, "HSE06-D3(BJ)": 1.01, "optB88-vdW": 0.94, "rev-vdW-DF2": 1.02, "ωB97M-V": 1.07}, "agreement": "The slab's 5 methods with dispersion agree on the sign, and span 0.15 eV, or 14% of r²SCAN+rVV10's value."}, {"quantity": "reaction energy with all the products on the surface, from the reactants apart", "eV": {"r²SCAN+rVV10": -0.39, "HSE06-D3(BJ)": -0.45, "optB88-vdW": -0.56, "rev-vdW-DF2": -0.4, "ωB97M-V": -0.49}, "agreement": "The slab's 5 methods with dispersion agree on the sign, and span 0.17 eV, or 44% of r²SCAN+rVV10's value."}, {"quantity": "reaction energy with the by-product in the gas, from the reactants apart", "eV": {"r²SCAN+rVV10": -0.31, "HSE06-D3(BJ)": -0.35, "optB88-vdW": -0.46, "rev-vdW-DF2": -0.31, "ωB97M-V": -0.4}, "agreement": "The slab's 5 methods with dispersion agree on the sign, and span 0.15 eV, or 48% of r²SCAN+rVV10's value."}, {"quantity": "the same, with the product in its settled form", "eV": {"r²SCAN+rVV10": -0.5, "HSE06-D3(BJ)": -0.52, "optB88-vdW": -0.65, "rev-vdW-DF2": -0.51, "ωB97M-V": -0.55}, "agreement": "The slab's 5 methods with dispersion agree on the sign, and span 0.15 eV, or 30% of r²SCAN+rVV10's value."}, {"quantity": "desorption energy of the by-product, which includes the surface's relaxation afterwards, with no barrier searched for", "eV": {"r²SCAN+rVV10": 0.08, "HSE06-D3(BJ)": 0.11, "optB88-vdW": 0.1, "rev-vdW-DF2": 0.08, "ωB97M-V": 0.09}, "agreement": "The slab's 5 methods with dispersion agree on the sign, and span 0.03 eV, about a value near zero."}], "states": [{"state": "the saddle", "is": "a saddle", "energy_eV": 1.09, "lengths_Å": {"H78–H92": 1.66, "N85–Si52": 1.94, "Si52–H78": 2.38, "N85–H92": 1.04}, "angles_deg": {"Si52–H78–H92": 67, "N85–H92–H78": 124, "H78–Si52–N85": 67, "H92–N85–Si52": 96}, "imaginary_wavenumber_per_cm": 393, "bonded_neighbours_Å": {"Si52": "N85 1.94, Si44 2.33, Si43 2.34, Si49 2.44", "H78": "none", "N85": "H93 1.02, H92 1.04, C86 1.46, Si52 1.94", "H92": "N85 1.04"}, "loewdin_charges_e": {"Si52": 0.35, "H78": -0.42, "N85": -0.45, "H92": 0.33, "mean of all atoms": 0.04}, "gap_eV": {"r²SCAN+rVV10": 1.48, "HSE06-D3(BJ)": 1.93}, "dipole_e_Å": 0.43}, {"state": "the path's end", "is": "a minimum", "energy_eV": -0.39, "lengths_Å": {"H78–H92": 0.75, "N85–Si52": 1.76, "Si52–H78": 4.52, "N85–H92": 2.67}, "bonded_neighbours_Å": {"Si52": "N85 1.76, Si44 2.35, Si43 2.35, Si49 2.43", "H78": "H92 0.75", "N85": "H93 1.02, C86 1.42, Si52 1.76", "H92": "H78 0.75"}, "loewdin_charges_e": {"Si52": 0.46, "H78": 0.03, "N85": -0.63, "H92": 0.02, "mean of all atoms": 0.04}, "gap_eV": {"r²SCAN+rVV10": 1.53, "HSE06-D3(BJ)": 1.97}, "dipole_e_Å": 0.27}, {"state": "the surface after the step", "is": "a minimum", "lengths_Å": {"N85–Si52": 1.76}, "bonded_neighbours_Å": {"Si52": "N85 1.76, Si44 2.35, Si43 2.35, Si49 2.44", "N85": "H93 1.01, C86 1.42, Si52 1.76"}, "loewdin_charges_e": {"Si52": 0.46, "N85": -0.63, "mean of all atoms": 0.04}, "gap_eV": {"r²SCAN+rVV10": 1.53, "HSE06-D3(BJ)": 1.97}, "band_edges_from_the_vacuum_eV": {"r²SCAN+rVV10": {"highest_filled": -4.8, "lowest_empty": -3.27}, "HSE06-D3(BJ)": {"highest_filled": -5.1, "lowest_empty": -3.13}}, "dipole_e_Å": 0.3}, {"state": "the settled product", "bonded_neighbours_Å": {"Si52": "N85 1.76, Si44 2.35, Si43 2.36, Si49 2.44", "N85": "H93 1.01, C86 1.40, Si52 1.76"}, "loewdin_charges_e": {"Si52": 0.45, "N85": -0.6, "mean of all atoms": 0.04}, "gap_eV": {"r²SCAN+rVV10": 1.51, "HSE06-D3(BJ)": 1.96}, "dipole_e_Å": 0.17}]}], "rates": {"about": "Rates are by transition-state theory, from each named method's energies on r²SCAN+rVV10's structures, with a value for each temperature. The spread is the range of the methods' logarithms. rev-vdW-DF2 and optB88-vdW are close kin, so their agreement shows little. Gases are ideal, with their translation, rigid rotation, symmetry number and spin. Calculated vibrations are r²SCAN+rVV10's harmonic ones, of the whole molecule and of the surface's light atoms that it engages. A small imaginary one counts as real, and any under 50 cm⁻¹ is raised to that. Estimated vibrations come from a rule of ours, which turns a gas's rigid motions into soft vibrations and is fitted to calculated ones, so their prefactors are only typical ones. On 919 calculated states, most of them outside that fit, it misses the free energy's thermal part by 12% on average (about 13-fold in a rate at 280 °C), and by far more with bulky ligands, so it's shifted to match a like calculated state where there is one. Every site is taken to cover 0.2 nm², to match the calculated one, to ignore its neighbours and to trap each molecule that strikes it while it's empty. Desorption follows from that by detailed balance. “At once” marks a constant over kT/h, about 10¹³ s⁻¹, where this theory fails and no spread is given. A reaction's rate is how fast an unreacted site is converted for good, if that were its only reaction. A product can fall back until its by-product leaves, or until a further step uses it up, which is assumed to take a second. Only the time that a site spends unreacted is counted, so a rate can exceed that step's. The rate includes the wait for a molecule, so it can't exceed the collisions, and methods that all reach that limit may still differ on the barrier. Tunnelling, other conformers and a weakly bound molecule's free gliding are left out, so the spread isn't the whole error. These are single steps on an ideal face, and not rates of growth.", "celsius": [150, 250, 350, 450], "gas_pressure_Pa": 10, "log10_collisions_with_a_site_per_second": [4.4, 4.4, 4.3, 4.3], "the_whole_molecule": {"vibrations": "calculated", "entropy_of_adsorption_J_per_mol_K_at_250_C_and_1_bar": -185, "desorption": {"log10_prefactor_per_second_at_250_C": 17.8, "arrhenius_activation_energy_eV_at_250_C": {"r²SCAN+rVV10": 0.66, "rev-vdW-DF2": 0.66, "optB88-vdW": 0.77, "HSE06-D3(BJ)": 0.73, "ωB97M-V": 0.67}, "log10_rate_constant_per_second": {"r²SCAN+rVV10": [9.9, 11.4, 12.4, 13.1], "rev-vdW-DF2": [9.9, 11.5, 12.5, 13.2], "optB88-vdW": [8.7, 10.4, 11.6, 12.4], "HSE06-D3(BJ)": [9.1, 10.7, 11.9, 12.7], "ωB97M-V": [9.8, 11.3, 12.4, 13.1], "spread": [1.2, 1.1, 0.9, 0.8]}}, "log10_share_of_sites_taken_if_it_did_not_react": {"r²SCAN+rVV10": [-5.5, -7.0, -8.1, -8.8], "rev-vdW-DF2": [-5.5, -7.1, -8.1, -8.9], "optB88-vdW": [-4.2, -6.0, -7.3, -8.1], "HSE06-D3(BJ)": [-4.6, -6.4, -7.5, -8.3], "ωB97M-V": [-5.4, -6.9, -8.0, -8.8], "spread": [1.3, 1.1, 0.8, 0.8]}}, "reactions": [{"equation": "aniline → NHPh* + H*, by N–H scission, opening one of the face's Si–Si bonds", "note": "By r²SCAN+rVV10 at 350 °C its product mostly falls back, so its rate rests on the assumed further step, and would be higher if that is quicker.", "vibrations": "calculated", "over_its_transition_state_from_the_bound_molecule": {"log10_prefactor_per_second_at_250_C": 12.9, "arrhenius_activation_energy_eV_at_250_C": {"r²SCAN+rVV10": 1.26, "rev-vdW-DF2": 1.26, "optB88-vdW": 1.26, "HSE06-D3(BJ)": 1.22, "ωB97M-V": 1.16}, "log10_rate_constant_per_second": {"r²SCAN+rVV10": [-2.2, 0.7, 2.7, 4.1], "rev-vdW-DF2": [-2.1, 0.7, 2.7, 4.1], "optB88-vdW": [-2.1, 0.8, 2.7, 4.1], "HSE06-D3(BJ)": [-1.7, 1.1, 3.0, 4.4], "ωB97M-V": [-1.0, 1.7, 3.5, 4.8], "spread": [1.2, 1.0, 0.8, 0.7]}}, "log10_reverse_rate_constant_per_second": {"r²SCAN+rVV10": [-4.3, -1.0, 1.2, 2.8], "rev-vdW-DF2": [-2.7, 0.3, 2.3, 3.8], "optB88-vdW": [-3.8, -0.6, 1.5, 3.1], "HSE06-D3(BJ)": [-2.5, 0.5, 2.5, 3.9], "ωB97M-V": [-4.7, -1.3, 1.0, 2.6], "spread": [2.2, 1.8, 1.5, 1.3]}, "log10_rate_of_first_reaching_its_product_per_site_per_second": {"r²SCAN+rVV10": [-7.6, -6.3, -5.4, -4.8], "rev-vdW-DF2": [-7.6, -6.3, -5.4, -4.8], "optB88-vdW": [-6.3, -5.3, -4.5, -4.0], "HSE06-D3(BJ)": [-6.3, -5.3, -4.5, -4.0], "ωB97M-V": [-6.3, -5.3, -4.5, -4.0], "spread": [1.3, 1.0, 0.9, 0.8]}, "log10_rate_per_site_per_second_if_it_were_the_only_reaction": {"r²SCAN+rVV10": [-7.6, -6.4, -6.7, -7.6], "rev-vdW-DF2": [-7.6, -6.8, -7.7, -8.5], "optB88-vdW": [-6.3, -5.4, -6.1, -7.1], "HSE06-D3(BJ)": [-6.3, -5.9, -7.0, -7.9], "ωB97M-V": [-6.3, -5.3, -5.6, -6.6], "spread": [1.3, 1.5, 2.1, 1.9]}}, {"equation": "OH* + aniline → NHPh* + H₂O", "vibrations": "calculated and estimated", "over_its_transition_state_from_the_bound_molecule": {"log10_prefactor_per_second_at_250_C": 12.0, "arrhenius_activation_energy_eV_at_250_C": {"r²SCAN+rVV10": 1.51, "rev-vdW-DF2": 1.44, "optB88-vdW": 1.46, "HSE06-D3(BJ)": 1.56, "ωB97M-V": 1.48}, "log10_rate_constant_per_second": {"r²SCAN+rVV10": [-6.0, -2.5, -0.2, 1.5], "rev-vdW-DF2": [-5.1, -1.8, 0.4, 2.0], "optB88-vdW": [-5.3, -2.0, 0.3, 1.9], "HSE06-D3(BJ)": [-6.5, -3.0, -0.6, 1.2], "ωB97M-V": [-5.5, -2.2, 0.1, 1.8], "spread": [1.4, 1.2, 1.0, 0.8]}}, "log10_reverse_rate_constant_per_second": {"r²SCAN+rVV10": [-0.6, 2.0, 3.8, 5.1], "rev-vdW-DF2": [0.3, 2.7, 4.4, 5.6], "optB88-vdW": [0.1, 2.6, 4.3, 5.5], "HSE06-D3(BJ)": [-1.5, 1.3, 3.2, 4.6], "ωB97M-V": [-0.5, 2.1, 3.8, 5.1], "spread": [1.8, 1.4, 1.2, 1.0]}, "desorption_of_its_by_product": {"log10_prefactor_per_second_at_250_C": 16.6, "arrhenius_activation_energy_eV_at_250_C": {"r²SCAN+rVV10": 0.59, "rev-vdW-DF2": 0.56, "optB88-vdW": 0.6, "HSE06-D3(BJ)": 0.56, "ωB97M-V": 0.55}, "log10_rate_constant_per_second": {"r²SCAN+rVV10": [9.6, 10.9, 11.8, 12.5], "rev-vdW-DF2": [10.0, 11.2, 12.1, 12.7], "optB88-vdW": [9.5, 10.9, 11.8, 12.4], "HSE06-D3(BJ)": [10.0, 11.3, 12.1, 12.7], "ωB97M-V": [10.1, 11.3, 12.2, 12.8], "spread": [0.6, 0.4, 0.4, 0.4]}}, "log10_chance_that_a_colliding_molecule_reacts_before_it_leaves": {"r²SCAN+rVV10": [-15.9, -13.9, -12.6, -11.6], "rev-vdW-DF2": [-15.1, -13.3, -12.1, -11.2], "optB88-vdW": [-14.0, -12.4, -11.3, -10.5], "HSE06-D3(BJ)": [-15.6, -13.7, -12.4, -11.5], "ωB97M-V": [-15.3, -13.5, -12.2, -11.3], "spread": [1.9, 1.5, 1.3, 1.1]}, "log10_rate_per_site_per_second_if_it_were_the_only_reaction": {"r²SCAN+rVV10": [-11.4, -9.6, -8.3, -7.3], "rev-vdW-DF2": [-10.6, -8.9, -7.7, -6.9], "optB88-vdW": [-9.5, -8.0, -7.0, -6.2], "HSE06-D3(BJ)": [-11.1, -9.3, -8.1, -7.2], "ωB97M-V": [-10.9, -9.1, -7.9, -7.0], "spread": [1.9, 1.6, 1.3, 1.1]}}, {"equation": "Si–H* + aniline → Si–NHPh* + H₂", "vibrations": "calculated and estimated", "over_its_transition_state_from_the_bound_molecule": {"log10_prefactor_per_second_at_250_C": 12.9, "log10_rate_constant_per_second": {"r²SCAN+rVV10": [-8.4, -4.4, -1.6, 0.4], "rev-vdW-DF2": [-7.6, -3.7, -1.0, 0.9], "optB88-vdW": [-7.9, -3.9, -1.2, 0.7], "HSE06-D3(BJ)": [-8.4, -4.3, -1.6, 0.4], "ωB97M-V": [-8.4, -4.3, -1.5, 0.5], "spread": [0.8, 0.7, 0.6, 0.5]}}, "log10_rate_per_site_per_second_if_it_were_the_only_reaction": {"r²SCAN+rVV10": [-13.9, -11.4, -9.7, -8.4], "rev-vdW-DF2": [-13.1, -10.8, -9.1, -8.0], "optB88-vdW": [-12.2, -10.0, -8.5, -7.4], "HSE06-D3(BJ)": [-13.0, -10.7, -9.1, -7.9], "ωB97M-V": [-13.7, -11.3, -9.6, -8.3], "spread": [1.7, 1.4, 1.2, 1.0]}}]}, "run_times": ["placing of the adsorbate's starts, by geometry alone: 4 s on 4 vCPUs (AMD EPYC).", "relaxations with a learned potential, and not DFT, 2 runs (98 atoms): 3 to 38 s each on one shared H100.", "anneals by molecular dynamics, and relaxations with a learned potential, and not DFT, 4 runs (95 to 98 atoms): 39 to 87 s each on one shared H100.", "search for poses with the learned potential PET-MAD-S 1.6.0 and D3 (98 atoms): 1,633 s on 16 vCPUs (AMD EPYC).", "r²SCAN+rVV10 relaxation, with the learned potential PET-MAD choosing the steps, 16 runs (84 to 98 atoms): 45 to 296 s each on 16 vCPUs (AMD EPYC, Intel Xeon).", "r²SCAN+rVV10 single point, with a search for lower electronic states, 23 runs (84 to 98 atoms): 64 to 459 s each on 16 vCPUs (AMD EPYC, Intel Xeon).", "r²SCAN+rVV10 relaxation of a molecule in the DFT code, with the learned potential PET-MAD choosing the steps, 3 runs (2 to 14 atoms): 19 to 25 s each on 8 vCPUs (AMD EPYC, Intel Xeon).", "r²SCAN+rVV10 single point of a molecule in the DFT code, with a search for lower electronic states, 3 runs (2 to 14 atoms): 25 to 39 s each on 8 vCPUs (AMD EPYC, Intel Xeon).", "search for the step's paths with the learned potential PET-MAD and D3(BJ), 3 runs (98 atoms): 1,190 to 3,538 s each on 16 vCPUs (AMD EPYC, Intel Xeon).", "first guesses at the step's saddles with the learned potential PET-MAD and D3(BJ), 3 runs (98 atoms): 344 to 454 s each on 16 vCPUs (AMD EPYC).", "searches for saddles and their ends with a learned potential, and not DFT, 9 runs (98 atoms): 34 to 348 s each on one shared H100.", "turning groups about their bonds, with no energies, 3 runs: 3 to 4 s each on 4 vCPUs (AMD EPYC).", "checks of the proposed structures with the learned potential PET-MAD and D3(BJ), 3 runs (98 atoms): 115 to 146 s each on 8 vCPUs (AMD EPYC).", "r²SCAN+rVV10 search for saddles and their ends in the DFT code, with the learned potential PET-MAD choosing the steps, 3 runs (98 atoms): 1,137 to 2,486 s each on 32 vCPUs (Intel Xeon).", "rev-vdW-DF2 single point, with a search for lower electronic states, 4 runs (84 to 98 atoms): 84 to 134 s each on 16 vCPUs (Intel Xeon).", "optB88-vdW single point, with a search for lower electronic states, 4 runs (84 to 98 atoms): 61 to 92 s each on 16 vCPUs (AMD EPYC, Intel Xeon).", "HSE06-D3(BJ) single point, with a search for lower electronic states, 4 runs (84 to 98 atoms): 330 to 1,007 s each on 16 vCPUs (AMD EPYC, Intel Xeon).", "ωB97M-V single point, with a search for lower electronic states, 4 runs (84 to 98 atoms): 1,022 to 4,518 s each on 16 vCPUs (AMD EPYC, Intel Xeon).", "rev-vdW-DF2 single point of a molecule in the DFT code, with a search for lower electronic states, 3 runs (2 to 14 atoms): 18 to 30 s each on 8 vCPUs (AMD EPYC, Intel Xeon).", "optB88-vdW single point of a molecule in the DFT code, with a search for lower electronic states, 3 runs (2 to 14 atoms): 16 to 30 s each on 8 vCPUs (AMD EPYC, Intel Xeon).", "HSE06-D3(BJ) single point of a molecule in the DFT code, with a search for lower electronic states, 3 runs (2 to 14 atoms): 17 to 29 s each on 8 vCPUs (AMD EPYC, Intel Xeon).", "ωB97M-V single point of a molecule in the DFT code, with a search for lower electronic states, 3 runs (2 to 14 atoms): 51 to 109 s each on 8 vCPUs (AMD EPYC, Intel Xeon).", "rev-vdW-DF2 single points on 3 structures in the DFT code, with a search for lower electronic states (98 atoms): 200 s on 16 vCPUs (AMD EPYC).", "optB88-vdW single points on 3 structures in the DFT code, with a search for lower electronic states (98 atoms): 174 s on 16 vCPUs (AMD EPYC).", "HSE06-D3(BJ) single points on 3 structures in the DFT code, with a search for lower electronic states (98 atoms): 2,197 s on 16 vCPUs (Intel Xeon).", "ωB97M-V single points on 3 structures in the DFT code, with a search for lower electronic states (98 atoms): 4,303 s on 16 vCPUs (AMD EPYC).", "rev-vdW-DF2 single points on 5 structures in the DFT code, with a search for lower electronic states (98 atoms): 306 s on 16 vCPUs (AMD EPYC).", "optB88-vdW single points on 5 structures in the DFT code, with a search for lower electronic states (98 atoms): 264 s on 16 vCPUs (AMD EPYC).", "HSE06-D3(BJ) single points on 5 structures in the DFT code, with a search for lower electronic states (98 atoms): 2,487 s on 16 vCPUs (Intel Xeon).", "ωB97M-V single points on 5 structures in the DFT code, with a search for lower electronic states (98 atoms): 6,546 s on 16 vCPUs (AMD EPYC).", "rev-vdW-DF2 single points on 4 structures in the DFT code, with a search for lower electronic states (98 atoms): 582 s on 16 vCPUs (Intel Xeon).", "optB88-vdW single points on 4 structures in the DFT code, with a search for lower electronic states (98 atoms): 672 s on 16 vCPUs (Intel Xeon).", "HSE06-D3(BJ) single points on 4 structures in the DFT code, with a search for lower electronic states (98 atoms): 1,311 s on 16 vCPUs (Intel Xeon).", "ωB97M-V single points on 4 structures in the DFT code, with a search for lower electronic states (98 atoms): 15,959 s on 16 vCPUs (Intel Xeon).", "r²SCAN+rVV10 force constants by finite differences in the DFT code, 12 runs (84 to 98 atoms): 257 to 2,281 s each on 16 vCPUs (AMD EPYC, Intel Xeon).", "r²SCAN+rVV10 force constants by finite differences in the DFT code (14 atoms): 373 s on 8 vCPUs (AMD EPYC)."]}